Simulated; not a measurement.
{"formula": "C8H12Br2O", "space_group": "P-1", "property": "band gap under pressure", "method": {"name": "r²SCAN+rVV10, from cells of slightly less and more volume with the shape and atoms relaxed, at 0 K", "program": "dft", "known_error": "In our tests of r²SCAN on nine mostly stiff crystals without moments, the gap's dE/d ln V was on average 1.0 eV from the measured one and its dE/dP 7 meV per GPa, though a soft crystal's error per GPa can be many times that."}, "notes": ["Its molecules, chains or layers are only weakly bound to one another, so the modulus, and any slope per GPa, is rough.", "The remaining notes are on the crystal's structure and ground state.", "In a crystal of molecules, the gap in r²SCAN+rVV10 was typically 35 to 45% narrower than by G₀W₀ in our tests."], "caution": "Some of these results are doubtful; see the notes after them.", "structure": {"cell": {"a": 7.489, "b": 7.595, "c": 8.355, "alpha": 111.75, "beta": 100.22, "gamma": 89.91}, "sites": [["C", "2i", 0.002, 0.268, 0.1181], ["C", "2i", 0.0299, 0.7838, 0.7283], ["C", "2i", 0.1425, 0.297, 0.4084], ["C", "2i", 0.1469, 0.4361, 0.2024], ["C", "2i", 0.3057, 0.1743, 0.3911], ["C", "2i", 0.3269, 0.4128, 0.1361], ["C", "2i", 0.3834, 0.1209, 0.2244], ["C", "2i", 0.4622, 0.2961, 0.2046], ["H", "2i", 0.0569, 0.9356, 0.7627], ["H", "2i", 0.0489, 0.1499, 0.0172], ["H", "2i", 0.1213, 0.6896, 0.9455], ["H", "2i", 0.0909, 0.5657, 0.1935], ["H", "2i", 0.117, 0.3393, 0.5419], ["H", "2i", 0.1436, 0.7117, 0.6728], ["H", "2i", 0.2826, 0.0373, 0.1086], ["H", "2i", 0.3911, 0.5522, 0.164], ["H", "2i", 0.4146, 0.2436, 0.504], ["H", "2i", 0.4377, 0.7463, 0.8807], ["H", "2i", 0.4937, 0.0293, 0.2348], ["H", "2i", 0.4625, 0.6091, 0.6668], ["O", "2i", 0.1913, 0.4691, 0.3868], ["Br", "2i", 0.2397, 0.9383, 0.424], ["Br", "2i", 0.2741, 0.3035, 0.8739]], "relaxed_in": "r²SCAN+rVV10", "starting_structure": "a measured one from the Crystallography Open Database"}, "values": {"gap_slope_with_pressure_meV_per_GPa": -16.1, "gap_slope_with_log_volume_eV": 0.19, "least_direct_gap_slope_with_log_volume_eV": 0.09, "hydrostatic_bulk_modulus_GPa": 12.1}, "ground_state": {"method": "r²SCAN+rVV10", "program": "dft", "energy_above_hull_meV_per_atom": 128, "band_gap_eV": 4.72, "magnetic_order": "none"}, "notes_on_the_results": {"notes": ["With 2% less and more volume (steps of 0.02 in ln V), and the shape and atoms relaxed, the pressure changes by +0.26 and −0.22 GPa, which is a bulk modulus of 12.1 GPa. Each 1% of volume changes a by 0.41%, b by 0.23% and c by 0.34%, and the angles too.", "The r²SCAN+rVV10 gap changes by −4 meV when squeezed and by +4 meV when stretched, so dE/d ln V is 0.19 eV and dE/dP is −16.1 meV per GPa.", "The least direct gap changes by −1 meV when squeezed and by +2 meV when stretched, so its dE/d ln V is 0.09 eV and its dE/dP is −7.1 meV per GPa.", "A slope of under 1 eV in the volume is within the method's error, so even its sign is unsure.", "The remaining notes are on the crystal's structure and ground state.", "Its volume ends 7% smaller than in the measured structure from which it began. The calculation leaves out thermal and zero-point expansion."]}, "run_times": {"this_property": ["r²SCAN+rVV10 relaxation in a fixed cell, 11 runs (46 atoms, 100 k-points): from 22 s (1 step) to 1.8 min (7 steps) on 16 vCPUs (Intel Xeon), summing to 10 min.", "r²SCAN+rVV10 single point with band energies, 3 runs (46 atoms, 3×3×3 k-mesh, bands at 56 k-points): 11 to 23 s each on 16 vCPUs (Intel Xeon), summing to 54 s.", "Together these used 3.0 vCPU-hours."]}}